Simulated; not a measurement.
{"formula": "ZnIn2Te3S", "space_group": "P1", "property": "large polarons", "method": {"name": "r²SCAN+rVV10, by Fröhlich's model and Feynman's solution of it, from the band masses, the Born charges and the vibrations at Γ, with the response to a field in r²SCAN", "program": "dft", "known_error": "In our tests on six simple semiconductors and halides, the electrons' coupling lay within 20% of the value that follows from measurements in five (listed by Devreese, arXiv:cond-mat/0004497) and was half of it in CuCl (whose measured phonon we took from memory), and holes, edges of d or f bands and compounds of Pb, Bi or Po weren't tested."}, "notes": ["Spin–orbit coupling is left out. Where an edge is made of the levels of In or Te, other than s levels, it can change that carrier's mass severalfold, and the other values change with the mass.", "Masses are in electron masses, at the polar phonons' energy from each band edge, and α is the Fröhlich coupling. The model leaves out short-range forces, which can trap a carrier whatever its α.", "Here k is in the reciprocal vectors of the cell that is given.", "The remaining notes are on the crystal's structure and ground state.", "The gap in r²SCAN+rVV10 is typically 20 to 30% too narrow, by our tests.", "With spin–orbit coupling a gap in r²SCAN+rVV10 is usually too narrow, so it needn't be nearer the real one than the gap without."], "caution": "Some of these results are doubtful; see the notes after them.", "values": {"electron_frohlich_coupling": null, "electron_polaron_binding_meV": null, "electron_polaron_mass_m_e": null, "hole_frohlich_coupling": 0.675, "hole_polaron_binding_meV": 16, "hole_polaron_mass_m_e": 0.52, "mean_longitudinal_polar_phonon_meV": 24}, "structure": {"cell": {"a": 5.999, "b": 6.02, "c": 7.331, "alpha": 65.91, "beta": 65.92, "gamma": 89.04}, "sites": [["Zn", "1a", 0, 0, 0], ["In", "1a", 0.5282, 0.4681, 0.0057], ["In", "1a", 0.7731, 0.2366, 0.5255], ["Te", "1a", 0.1465, 0.055, 0.2764], ["Te", "1a", 0.3651, 0.8526, 0.7408], ["Te", "1a", 0.611, 0.6349, 0.2794], ["S", "1a", 0.9005, 0.3481, 0.7685]], "relaxed_in": "r²SCAN+rVV10", "starting_structure": "a calculated one from the Open Quantum Materials Database"}, "ground_state": {"method": "r²SCAN+rVV10", "program": "dft", "energy_above_hull_meV_per_atom": 42, "magnetic_order": "none"}, "notes_on_the_results": {"notes": ["ε∞ is 8.08 and ε₀ is 11.3, and 1/ε∞ − 1/ε₀, as a mean over directions, is 0.0355. The longitudinal polar modes that screen most lie between 12 and 38 meV. One mean stands for them only roughly.", "Electrons, at Γ: the conductivity mass is 0.15, and α uses ⟨√m⟩² = 0.15. Summed over the polar modes, α is 0.34, and with a mean phonon of 24 meV the length √(ħ/2mω) is 32.3 Å. The polaron is bound by 8.2 meV, and its mass is 0.16. None of these numbers for the electrons counts as a value, since in r²SCAN+rVV10 another valley at the zone-boundary point k = (0.5, −0.5, 0), or a flat stretch of the band, lies within 0.05 eV of their edge, and the model leaves that out.", "Holes, at Γ: the conductivity mass is 0.43, and α uses ⟨√m⟩² = 0.57, over 2 bands. Summed over the polar modes, α is 0.67, and with a mean phonon of 24 meV the length √(ħ/2mω) is 16.7 Å. The polaron is bound by 16.1 meV, and its mass is 0.52. With the band's anisotropy, the coupling adds to the polaron's mass, to first order, as α = 1.03 would in a round band. By direction and band, the masses run from about 0.10 to 6.3 or more, so one mass stands for them only roughly.", "Each band within 0.12 eV of an edge is calculated out to 0.4 Å⁻¹ from it, and interpolated smoothly between the calculated directions. The conductivity mass is from the carriers' mean squared speed in those bands, by Boltzmann's weights. Their kT is set to two fifths of the phonons' energy, so that a parabolic band's current would be carried at that energy.", "For the coupling and the range of masses, a band is taken as a parabola in each direction, which understates α and the polaron's mass where it flattens further out. Where it doesn't reach the phonons' energy, the parabola is fitted where it comes nearest to that, and is rough. In the coupling, a split-off band counts by its Boltzmann factor at 300 K, or is left out if it's over 0.04 eV away and flat in some direction. A polaron's mass is the conductivity mass times the factor that Feynman's whole solution gives for the ellipsoid that best fits its band.", "With so narrow a calculated gap, ε∞ and a light band's mass can be far off, and the polarons' values with them."]}, "run_times": {"this_property": ["r²SCAN+rVV10 finite-difference Γ-point phonons with their ground state (7 atoms, 150 k-points): 3.5 min on 16 vCPUs (Intel Xeon).", "r²SCAN DFPT permittivity and Born charges with their ground state (7 atoms, 150 k-points, 448-point k-mesh for the density and further k-points of its own for the field's response): 2.1 min on 16 vCPUs (AMD EPYC).", "r²SCAN+rVV10 single point with band energies (7 atoms, 48 k-points, bands at 189 k-points): 7 s on 16 vCPUs (AMD EPYC).", "r²SCAN+rVV10 single point with band energies, 3 runs (7 atoms, 48 k-points): from 12 s to 32 s (both of those: bands at 22 k-points) on 4 vCPUs, summing to 64 s.", "r²SCAN+rVV10 single point with band energies (7 atoms, 48 k-points, bands at 190 k-points): 35 s on 4 vCPUs (Intel Xeon).", "Together these used 99 vCPU-minutes."]}}